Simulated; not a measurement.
{"formula": "K2UO4", "space_group": "I4/mmm", "property": "elastic stiffness", "method": {"name": "r²SCAN, from the stresses under strains of about 1% with the atoms relaxed, at 0 K", "program": "dft", "known_error": "In our tests of r²SCAN on semiconductors and insulators without moments, the bulk modulus was typically 6% from the measured one (167 crystals), and the shear modulus 4%, mostly too high (57)."}, "notes": ["The constants are the independent ones, in Voigt's notation, with x along a and y in the plane of a and b.", "The first three moduli are a polycrystal's, as Hill's means of Reuss's and Voigt's bounds, and they give the sound speeds and the Debye temperature. The hydrostatic bulk modulus is a single crystal's, in the limit of zero pressure. The minimum conductivity is Cahill's estimate of what vibrations alone would carry in the same solid fully disordered, at high temperature, and isn't the crystal's.", "An elastically stable crystal can still have unstable vibrations.", "The values leave out spin–orbit coupling.", "The remaining notes are on the crystal's structure and ground state.", "Where empty 5f levels set the gap, that in r²SCAN can be far narrower than a hybrid functional's, and we haven't tested it against measurement.", "With spin–orbit coupling a gap in r²SCAN is usually too narrow, so it needn't be nearer the real one than the gap without."], "caution": "Some of these results are doubtful; see the notes after them.", "structure": {"cell": {"a": 4.34, "c": 13.2}, "sites": [["K", "4e", 0, 0, 0.3491], ["U", "2a", 0, 0, 0], ["O", "4c", 0, 0.5, 0], ["O", "4e", 0, 0, 0.146]], "relaxed_in": "r²SCAN", "starting_structure": "a measured one from the Crystallography Open Database"}, "values": {"bulk_modulus_GPa": 66.7, "shear_modulus_GPa": 30.7, "young_modulus_GPa": 79.8, "poisson_ratio": 0.3, "elastically_stable": true, "elastic_constants_GPa": {"C11": 171, "C12": 25.9, "C13": 33.2, "C33": 93.7, "C44": 16.0, "C66": 32.4}, "density_g_per_cm3": 5.08, "hydrostatic_bulk_modulus_GPa": 64.6, "bulk_modulus_bounds_GPa": [64.6, 68.9], "shear_modulus_bounds_GPa": [25.6, 35.7], "universal_anisotropy_index": 2.0, "bulk_over_shear_modulus": 2.18, "young_moduli_along_x_y_z_GPa": [158, 158, 82.5], "linear_compressibilities_along_x_y_z_per_TPa": [3.73, 3.73, 8.03], "longitudinal_sound_speed_km_per_s": 4.6, "transverse_sound_speed_km_per_s": 2.46, "mean_sound_speed_km_per_s": 2.75, "debye_temperature_K": 313, "minimum_lattice_thermal_conductivity_W_per_m_K": 0.78}, "ground_state": {"method": "r²SCAN", "program": "dft", "energy_above_hull_meV_per_atom": 0, "magnetic_order": "none"}, "notes_on_the_results": {"notes": ["The crystal is so anisotropic that its polycrystal's shear modulus, and what follows from that, is only a rough guide."]}, "run_times": {"this_property": ["r²SCAN relaxation in a fixed cell for the elastic constants, 5 runs (7 atoms, 147 k-points): from 13 s (1 step) to 47 s (5 steps) on 4 vCPUs (AMD EPYC), summing to 3.0 min."]}}